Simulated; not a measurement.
{"series": "Reductive elimination of H–H from MH3, in the gas", "what_changes": "the central atom, M", "about": "These values are gathered from the members' own records, and the series may have further members that aren't given here. A pair of members is compared in the methods that have both. The methods disagree on it if two put it in opposite orders, each by more than any stated margin, and it's otherwise too close to tell if one is within that margin. Signs are counted likewise. A percentage is null where the mean size is within the margin. Agreement between methods doesn't show that they're right.", "quantities": [{"quantity": "the reaction's enthalpy at 298 K, in kJ/mol", "methods_and_checks": ["Single points, in Gaussian bases, on PBE0-D3(BJ) structures, with shared vibrational and spin–orbit terms. CCSD(T) is in a triple-zeta basis, with MP2's correction to quadruple zeta. A member may never have been made. The check that follows covers only the members that are marked as within it. On 16 measured enthalpies of reductive elimination (of H2, CH4, SiH4 or a halogen, mostly from groups 13 and 14), ωB97M-V is off by a mean of 11 kJ/mol (3.7%), and passes the marks that were set beforehand."], "members": [{"member": "BH3", "note": "The DFT code warned of BH in r²SCAN-D4 (unstable start), so that method's value is less sure.", "ωB97M-V": 353.9, "PBE0-D3(BJ)": 372.6, "r²SCAN-D4": 368.8, "ωB97M(2)": 358.5, "CCSD(T)": 335.6}, {"member": "AlH3", "ωB97M-V": 120.3, "PBE0-D3(BJ)": 128.7, "r²SCAN-D4": 139.4, "ωB97M(2)": 122.6, "CCSD(T)": 119.6}, {"member": "GaH3", "ωB97M-V": 69.0, "PBE0-D3(BJ)": 77.3, "r²SCAN-D4": 84.5, "ωB97M(2)": 74.2, "CCSD(T)": 64.3}, {"member": "InH3", "ωB97M-V": 19.0, "PBE0-D3(BJ)": 17.5, "r²SCAN-D4": 19.2, "ωB97M(2)": 13.1, "CCSD(T)": -0.3}, {"member": "PH3", "ωB97M-V": 241.2, "PBE0-D3(BJ)": 233.3, "r²SCAN-D4": 224.8, "ωB97M(2)": 235.1, "CCSD(T)": 225.1}, {"member": "AsH3", "ωB97M-V": 164.4, "PBE0-D3(BJ)": 170.8, "r²SCAN-D4": 165.5, "ωB97M(2)": 170.7, "CCSD(T)": 162.2}, {"member": "SbH3", "ωB97M-V": 103.3, "PBE0-D3(BJ)": 108.2, "r²SCAN-D4": 99.5, "ωB97M(2)": 106.6, "CCSD(T)": 99.1}, {"member": "BiH3", "note": "BiH has a degenerate ground state, whose spin–orbit lowering (about 30 kJ/mol to first order) is treated only roughly, and may be missed in part or wholly. Every method shares that error.", "ωB97M-V": 17.0, "PBE0-D3(BJ)": 23.9, "r²SCAN-D4": 13.6, "ωB97M(2)": 17.3, "CCSD(T)": 14.2}], "agreement": {"margin": 4.0, "all methods": {"on_each_member's_sign": {"agree": 7, "disagree": 0, "too_close_to_tell": 1}, "on_each_pair's_order": {"agree": 27, "disagree": 1}}, "PBE0-D3(BJ) against ωB97M-V": {"on_each_member's_sign": {"agree": 8, "disagree": 0}, "on_each_pair's_order": {"agree": 27, "disagree": 0, "too_close_to_tell": 1}, "mean_difference": 5.53, "mean_absolute_difference_as_percent_of_the_mean_size": 5.8, "mean_absolute_difference_in_changes_between_members_as_percent_of_their_mean_size": 6.5}, "r²SCAN-D4 against ωB97M-V": {"on_each_member's_sign": {"agree": 8, "disagree": 0}, "on_each_pair's_order": {"agree": 27, "disagree": 0, "too_close_to_tell": 1}, "mean_difference": 3.4, "mean_absolute_difference_as_percent_of_the_mean_size": 6.8, "mean_absolute_difference_in_changes_between_members_as_percent_of_their_mean_size": 10.6}, "ωB97M(2) against ωB97M-V": {"on_each_member's_sign": {"agree": 8, "disagree": 0}, "on_each_pair's_order": {"agree": 27, "disagree": 0, "too_close_to_tell": 1}, "mean_difference": 1.25, "mean_absolute_difference_as_percent_of_the_mean_size": 3.1, "mean_absolute_difference_in_changes_between_members_as_percent_of_their_mean_size": 4.1}, "CCSD(T) against ωB97M-V": {"on_each_member's_sign": {"agree": 7, "disagree": 0, "too_close_to_tell": 1}, "on_each_pair's_order": {"agree": 27, "disagree": 0, "too_close_to_tell": 1}, "mean_difference": -8.54, "mean_absolute_difference_as_percent_of_the_mean_size": 6.3, "mean_absolute_difference_in_changes_between_members_as_percent_of_their_mean_size": 6.7}}}, {"quantity": "the saddle point's enthalpy over the separate reactants at 298 K, in kJ/mol", "methods_and_checks": ["Single points, in Gaussian bases, on PBE0-D3(BJ) structures, with shared vibrational and spin–orbit terms. CCSD(T) is in a triple-zeta basis, with MP2's correction to quadruple zeta. A member may never have been made. The check that follows covers only the members that are marked as within it. A check on 9 measured activation energies (of β-hydride elimination from alkyls of B, Al and Ga, and of the decay of SiH4, Si2H6 and GeH4) missed its marks, as only 5 gave a saddle in PBE0. With ωB97M-V added for such saddles, 9 of the same cases give one, and ωB97M-V is off by a mean of 10 kJ/mol (6.3%), and most on Si2H6, whose saddle lies under its products. Its changes between like molecules are 83% off, and too few are clear for a verdict."], "members": [{"member": "BH3", "note": "PBE0-D3(BJ) gave no saddle here that could be followed down to both sides, so for this barrier the structures and vibrations of the saddle and the reactants are ωB97M-V's. The DFT code warned of BH in r²SCAN-D4 (unstable start), so that method's value is less sure.", "ωB97M-V": 354.2, "PBE0-D3(BJ)": 360.3, "r²SCAN-D4": 356.8, "ωB97M(2)": 362.4, "CCSD(T)": 343.8}, {"member": "AlH3", "ωB97M-V": 269.9, "PBE0-D3(BJ)": 251.7, "r²SCAN-D4": 245.8, "ωB97M(2)": 282.0, "CCSD(T)": 265.7}, {"member": "GaH3", "ωB97M-V": 239.9, "PBE0-D3(BJ)": 225.8, "r²SCAN-D4": 217.4, "ωB97M(2)": 248.2, "CCSD(T)": 229.8}, {"member": "InH3", "ωB97M-V": 230.2, "PBE0-D3(BJ)": 211.6, "r²SCAN-D4": 202.6, "ωB97M(2)": 232.1, "CCSD(T)": 212.3}, {"member": "BiH3", "note": "The saddle is a singlet, and leads to products of that spin or to their complex. Reaching the triplet product needs a change of spin, and a saddle in that spin may lie lower. BiH has a degenerate ground state, whose spin–orbit lowering (about 30 kJ/mol to first order) is treated only roughly, and may be missed in part or wholly. Every method shares that error.", "ωB97M-V": 105.8, "PBE0-D3(BJ)": 104.3, "r²SCAN-D4": 104.0, "ωB97M(2)": 105.9, "CCSD(T)": 107.3}], "agreement": {"margin": 4.0, "all methods": {"on_each_member's_sign": {"agree": 5, "disagree": 0}, "on_each_pair's_order": {"agree": 10, "disagree": 0}}, "PBE0-D3(BJ) against ωB97M-V": {"on_each_member's_sign": {"agree": 5, "disagree": 0}, "on_each_pair's_order": {"agree": 10, "disagree": 0}, "mean_difference": -9.26, "mean_absolute_difference_as_percent_of_the_mean_size": 4.9, "mean_absolute_difference_in_changes_between_members_as_percent_of_their_mean_size": 12.3}, "r²SCAN-D4 against ωB97M-V": {"on_each_member's_sign": {"agree": 5, "disagree": 0}, "on_each_pair's_order": {"agree": 10, "disagree": 0}, "mean_difference": -14.7, "mean_absolute_difference_as_percent_of_the_mean_size": 6.5, "mean_absolute_difference_in_changes_between_members_as_percent_of_their_mean_size": 15.4}, "ωB97M(2) against ωB97M-V": {"on_each_member's_sign": {"agree": 5, "disagree": 0}, "on_each_pair's_order": {"agree": 10, "disagree": 0}, "mean_difference": 6.12, "mean_absolute_difference_as_percent_of_the_mean_size": 2.6, "mean_absolute_difference_in_changes_between_members_as_percent_of_their_mean_size": 5.7}, "CCSD(T) against ωB97M-V": {"on_each_member's_sign": {"agree": 5, "disagree": 0}, "on_each_pair's_order": {"agree": 10, "disagree": 0}, "mean_difference": -8.22, "mean_absolute_difference_as_percent_of_the_mean_size": 3.7, "mean_absolute_difference_in_changes_between_members_as_percent_of_their_mean_size": 8.4}}}]}